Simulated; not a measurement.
{"formula": "K2LiVO4", "space_group": "C2/m", "property": "lattice thermal conductivity", "of": {"temperature_K": 600}, "method": {"name": "the phonons' Boltzmann equation with three-phonon, four-phonon and isotope scattering, and wave-like tunnelling between branches, on forces from r²SCAN", "program": "The DFT code, phono3py 4.13 and FourPhonon 1.3, with our own scripts for the force constants", "known_error": "In our tests near 300 K, some in PBEsol, crystals that were too anharmonic for this method or had imaginary modes came out at 0.3 to 4 times the measured value."}, "notes": ["An element's sites are numbered in the order in which the structure lists them.", "Wavevectors q are in the reciprocal axes of the conventional cell.", "The remaining notes are on the crystal's structure and ground state.", "In a chromate or an alkali metal's vanadate, the gap in r²SCAN can be too wide, as four were by 15 to 23% in our tests."], "caution": "Some of these results are doubtful; see the notes after them.", "structure": {"cell": {"a": 8.368, "b": 7.68, "c": 7.479, "beta": 90.34}, "sites": [["K", "4g", 0, 0.2154, 0], ["K", "4i", 0.299, 0, 0.3245], ["Li", "4h", 0, 0.1765, 0.5], ["V", "4i", 0.2875, 0, 0.7444], ["O", "4i", 0.0975, 0, 0.6567], ["O", "4i", 0.279, 0, 0.9728], ["O", "8j", 0.1123, 0.3193, 0.3282]], "relaxed_in": "r²SCAN", "starting_structure": "a measured one from the Crystallography Open Database"}, "values": {"conductivity_W_per_m_K": null}, "ground_state": {"method": "r²SCAN", "program": "dft", "energy_above_hull_meV_per_atom": 0, "magnetic_order": "none"}, "notes_on_the_results": {"notes": ["The conductivity isn't settled, since the calculation gives its phonons a mean width of 15.4% of their frequencies, counting none as over 100%, which is too wide for the method, whose limit is 8%. That width may be the method's error, since the crystal has stiff bonds, with phonons up to 917 cm⁻¹, and where such bonds swing, as in a molecular ion, this method can overstate four-phonon scattering. Without four-phonon scattering, whose calculated rates are unsure once they are so high, the mean width would be 5.6%. The fitted force constants give no imaginary phonon.", "The solution itself came to 0.82 W/(m K), as a mean over directions. That and the figures below may be far off, and count as no values. In our tests, crystals that were too anharmonic mostly came out at 0.4 to 0.9 times their measured conductivities, but CuI at 4 times. The force constants were fitted to the forces in 86 randomly displaced supercells, with Born charges found by perturbation theory with r²SCAN.", "By direction, the solution came to 0.86 W/(m K) along a, 0.80 along b and 0.80 along c.", "The heat capacity is 2.55 MJ/(m³ K). In displacements as large as classical thermal motion's, the cubic forces are 25% of the harmonic ones. The strongest bonds set that figure, which says little of a loosely held atom. Over all the modes, most of which carry little heat, the phonons' widths are on average 15.4% of their frequencies, and would be 5.6% without four-phonon scattering. Four-phonon collisions make 43% of the scattering of those that carry the heat.", "Half of the heat is carried by phonons below 53 cm⁻¹, and nine tenths below 347, in a spectrum that reaches 917 and whose widest gap runs from 521 to 796. Half is carried by free paths of over 1.8 nm, in modes that hold 1.0% of the heat capacity. Half is carried by phonons that are faster than 2.5 km/s, and half by those that live longer than 0.60 ps. These medians follow whichever modes still carry the heat, so more scattering can raise them.", "By frequency, in steps of 50 cm⁻¹ from zero, the shares of the heat are 48, 25, 8, 6, 1, 0, 3, 4 and 1%, with 4% above 450. By branch, counted from the lowest at each wavevector, the first 6 carry 27, 23, 12, 6, 2 and 1%, and the other 42 together 28%.", "These are the 8 modes with the largest shares of the heat on this mesh of 490 wavevectors, each with its number of equivalent wavevectors, its frequency, speed and lifetime, and their joint share: branch 2 at q = (0, 0, 1/7), ×2, 21 cm⁻¹, 3.2 km/s, 11 ps, 4.2%; branch 1 at q = (1/5, 1/7, 0), ×4, 20 cm⁻¹, 2.4 km/s, 4.4 ps, 2.0%; branch 2 at q = (1/5, 0, 0), ×2, 26 cm⁻¹, 3.3 km/s, 3.3 ps, 1.9%; branch 3 at q = (1/5, 0, 0), ×2, 34 cm⁻¹, 4.2 km/s, 2.0 ps, 1.9%; branch 3 at q = (0, 0, 1/7), ×2, 35 cm⁻¹, 5.2 km/s, 1.7 ps, 1.8%; branch 2 at q = (1/5, 1/7, 0), ×4, 28 cm⁻¹, 3.2 km/s, 2.1 ps, 1.6%; branch 1 at q = (0, 0, 1/7), ×2, 13 cm⁻¹, 3.1 km/s, 4.2 ps, 1.5%; branch 1 at q = (0, 1/7, 1/7), ×4, 26 cm⁻¹, 3.4 km/s, 1.9 ps, 1.5%. The modes nearest Γ also stand for the longer waves that the mesh misses, so their shares, and those of the lowest frequencies, depend on the mesh. The four-phonon rates are sampled at random, so the lifetime and share of a mode that is scattered mostly that way can be far off.", "It would be 45% higher without four-phonon scattering, the same with one isotope of each element, and the same by relaxation times, which treat every collision as resisting the flow. Tunnelling between modes gives 62% of it, or 0.51 W/(m K), which is left out of the shares of the heat above. Our own correction for the longest sound waves, which phono3py's mesh samples poorly, gives 5% of the conductivity. In grains of 100 nm, whose walls scatter every phonon, it is 0.80 W/(m K), or 98% as much. That includes 0.51 W/(m K) of tunnelling, which was calculated again with the walls' scattering added to the modes' widths. Of the heat in those grains, tunnelling aside, half is carried below 56 cm⁻¹ and nine tenths below 351, and the lowest three branches carry 61%. With tunnelling, the conductivity within such a grain is 0.85 W/(m K) along a, 0.79 along b and 0.78 along c. Tunnelling isn't calculated again for the mean values without four-phonon scattering and with one isotope of each element, but is held at 0.51 W/(m K).", "By the fitted force constants, the lowest optical mode at Γ is 50 cm⁻¹, with 57% of its kinetic energy on K (50% on K2) and 36% on O (24% on O3 and 10% on O1); and the lowest mode of the waves that double the cell, at q = (1/2, 1/2, 0), is 34 cm⁻¹, with 39% of its kinetic energy on O (23% on O3 and 15% on O1), 35% on K (23% on K2 and 12% on K1) and 23% on V. Under 40 cm⁻¹ the fit can be off by tens of cm⁻¹, and can hide a weak instability. A mode can be low because its atoms are heavy, so these shares needn't show which atom is held most loosely.", "At 600 K its phonons are strongly damped. Heat then also shifts their frequencies, which is left out, and can change the value by a third or more. The widths and the four-phonon share may be too high, and the conductivity too low, since the crystal has stiff bonds, with phonons up to 917 cm⁻¹, and where such bonds swing, as in a molecular ion, this method can overstate four-phonon scattering.", "A separate calculation of its harmonic spectrum, by frozen waves, found no imaginary mode at its own wavevectors."]}, "run_times": {"this_property": ["Drawing of randomly displaced supercells: 2 s on 4 vCPUs (AMD EPYC).", "r²SCAN single point, 72 runs: from 7 s (48 atoms, 2×2×2 k-mesh) to 19 s (80 atoms, 9 k-points) on 16 vCPUs, summing to 13 min.", "r²SCAN single point, 18 runs: from 14 s (48 atoms, 6 k-points) to 25 s (64 atoms, 4 k-points) on 4 vCPUs (AMD EPYC), summing to 5.6 min.", "r²SCAN DFPT permittivity and Born charges with their ground state (16 atoms, 36 k-points, further k-points of its own for the field's response): 10 s on 16 vCPUs (AMD EPYC).", "phono3py and FourPhonon, phonon Boltzmann transport with three-phonon scattering and randomly sampled four-phonon processes, after a fit of force constants to given forces (16 atoms, 490 three-phonon q-points): 4.5 min on 16 vCPUs (AMD EPYC).", "Together these used 5.1 vCPU-hours."]}}